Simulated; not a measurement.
{"property": "binding of a point defect to a dislocation", "host": "InP", "host_structure": "zinc-blende", "dislocation": "Lomer edge dislocation", "burgers_vector": "1/2⟨110⟩, 4.18 Å long", "line": "⟨110⟩", "glide_plane": "{001}", "core": "In core", "form": "5/7 ring (rings as seen along the line)", "defect": "Se in place of P", "series": ["Substitutes for P, and its vacancy, at the Lomer edge dislocation (In core) in InP, by defect", "Se in place of P at the dislocations of InP, by dislocation"], "definition": "The defect's energy in the perfect crystal less that at its best place found at the core, each over the same cell without it, so that a positive value means attraction. The defect is defined by the atoms added and removed, and may take any shape. The main value has the Fermi level at the middle of each method's own gap, and on each side the charge that HSE06 makes stable there, among those found. The cores' own bands keep their filling.", "cell": "A periodic cell of 560 atoms, 16.7 Å long along the line, has two straight dislocations of opposite sign. Each lies 21 Å from the nearest other, and the cell was strained to cancel its mean stress, except along the line. The two cores are chemically unlike, and can carry opposite charges, which shifts each one's electrostatic potential. One dislocation takes the defect.", "method": "Plane-wave PAW DFT in our DFT code, at 0 K, with no vibrations or spin–orbit coupling. Every run has a cutoff of 330 eV (the middle of its fade, and below the program's default for many elements) and Gaussian smearing of 0.01 eV. r²SCAN relaxed the structures, at its own lattice. The values in HSE06 and a dielectric-dependent r²SCAN hybrid (10.3% exact exchange, which is 1/ε∞ in r²SCAN) are single points on those. Each supercell's energy follows our DFT code's search for lower electronic states, magnetic ones included. The reference is a perfect supercell of 576 atoms with the same length along the line. Forces are under 0.02 eV/Å, at the k-point (¼, ¼, ¼). Charged cells have Kumagai and Oba's correction, with r²SCAN's static permittivity (a mean of 12.7), and the two cells are aligned by the potential at the atoms farthest from the cores. A charge counts only where our own test finds its carriers bound to the defect, and not spread through the cell or along a core. A carrier that only a hybrid's own relaxation would trap is missed.", "search": "At the core the learned potential PET-MAD made 55 relaxations, from unlike sites and from random leaps. At each charge of the main search another learned potential relaxed 35 starts. DFT relaxed 24 structures: the lowest of those and some sites picked for their strain or bonding, and at other charges its own lowest and some with a bond opened. The perfect crystal was searched likewise, with 4 in DFT.", "known_errors": "This kind of calculation missed its small check against measurements. In Si, r²SCAN binds neutral O 44% and neutral B 90% more strongly than measured, and neutral Au 53% more weakly, though measurements average over sites. A weaker check of sites, mostly against images of nitride alloys, passed with 9 of 10: in eight cases in GaN, AlN and diamond (four from one experiment) r²SCAN puts the solute on the observed side of the core, as its size alone would, and in GaN it picks the dislocation that gathers more Al, but not the one that gathers more Mg. Binding energies in other hosts, and the charge levels, are unchecked. In 15 repeats, a cell with 1.8 times the atoms changed r²SCAN's binding by 0.025 eV (3%) on average, and by up to 0.08 eV (20%) for a charged dopant in GaAs. In 5, a longer line changed it by 0.016 eV (1%) on average. In 29 random cases, two searches from different seeds, one twice as wide and neither with exchanges of atoms, gave main values within 0.05 eV in 25. For a vacancy and an interstitial in SiC they differed by 0.6 and 0.7 eV (19 and 66%). In 6 cases the energy at some charge differed by over 0.1 eV, so the other charges and the levels are less sure. On 67 bindings in 14 semiconductors, r²SCAN in VASP differed by 0.024 eV (2%) on average, and at most by 0.18 eV (43%), for Cu in InP. That leaves out five in which VASP ended in another spin state, and those in which it gave no value. In 58 tests of r²SCAN, PBEsol and RPBE on small cells, these settings gave forces within 0.5% of those at 600 eV with the default cores.", "doubts": ["A charged defect's binding here includes the electrostatic potential of a charged line, which depends on the distance to the other core, and in a real crystal on its screening.", "Some of these results are doubtful; see the notes after them."], "charge": {"at_the_core": 1, "in_the_perfect_crystal": 1}, "binding_energy_eV": {"r²SCAN": 0.66, "HSE06": 0.68, "dielectric-dependent r²SCAN hybrid": 0.68}, "agreement": "All find attraction. They span 0.02 eV, or 3% of their mean size.", "by_charge": {"+3": {"r²SCAN at the core": "4 In at 2.63–2.75 Å, 0.0 μB, but not stable while the clean core is neutral, so the core itself may hold these carriers", "r²SCAN in the perfect crystal": "not calculated"}, "+2": {"r²SCAN at the core": "4 In at 2.62–2.74 Å, 1.0 μB, but not stable while the clean core is neutral, so the core itself may hold these carriers", "r²SCAN in the perfect crystal": "not calculated"}, "+1": {"r²SCAN at the core": "4 In at 2.62–2.74 Å, 0.0 μB", "r²SCAN in the perfect crystal": "4 In at 2.73 Å, 0.0 μB", "binding_eV": {"r²SCAN": 0.66, "HSE06": 0.68}}, "0": {"r²SCAN at the core": "leaves electrons in a band", "r²SCAN in the perfect crystal": "leaves electrons in a band"}, "−1": {"r²SCAN at the core": "leaves electrons in a band", "r²SCAN in the perfect crystal": "leaves electrons in a band"}}, "charge_levels": {"about": "Transitions between the charges that count, in eV above the perfect crystal's valence edge, so with no shallow, hydrogen-like ones. HSE06 has only the charges that r²SCAN makes stable, or nearly so, in or near its gap, at the core or in the crystal. The core's are given only within the window in which the clean core stays neutral, as judged by the clean array's bands and by opening a bond to trap two carriers.", "r²SCAN": {"crystal's_gap": 1.03, "in_the_perfect_crystal": "none found", "window": [0.37, 0.61], "at_the_core": "none found", "binding_eV_with_the_Fermi_level_at_the_window's_ends": [0.66, 0.66]}, "HSE06": {"crystal's_gap": 1.36, "in_the_perfect_crystal": "none found", "window": [0.59, 0.91], "at_the_core": "none found", "binding_eV_with_the_Fermi_level_at_the_window's_ends": [0.68, 0.68]}}, "by_place": {"about": "r²SCAN's binding at each unlike place that it relaxed, with the charge +1 there and in the perfect crystal. ", "columns": ["x from the core's middle (Å)", "y", "the clean site's volume (% over the crystal's)", "nearest atoms", "binding (eV)"], "rows": [[-2.0, -3.4, -5.5, "4 In at 2.62–2.74 Å", 0.66], [0.2, 2.5, 22.1, "3 In at 2.73–2.88 Å", 0.35], [-3.2, -0.1, 1.1, "4 In at 2.67–2.91 Å", 0.35], [0.0, 2.4, 22.1, "4 In at 2.75–3.16 Å", 0.34], [0.0, -6.3, -5.9, "4 In at 2.64–2.69 Å", 0.33], [-10.3, -9.0, -0.3, "4 In at 2.70–2.74 Å", 0.01, "between the dislocations"]]}, "structures_in_r²SCAN": {"about": "Of the main states. Atoms are given in Å from the guest, with z along the line, and at the core y normal to {001}. The crystal's nearest neighbours are 2.56 Å apart. A Löwdin charge depends on its basis, and suits only a comparison of the two places.", "clean_core": {"period_ang": 4.18, "in_8.35_ang_of_line": {"rings_of_3_4_5_or_7_atoms": {"5": 4, "7": 4}, "atoms_without_their_four_usual_neighbours": {"In bonded to 1 In and 3 P": 4}}, "shortest_and_longest_bonds_ang": {"In–P": [2.47, 2.79], "In–In": [2.74, 2.74]}, "least_and_greatest_bond_angle_deg": [99, 133]}, "at_the_core": {"ang_from_the_core's_middle": 3.9, "side": "the extra half-plane's (compressed)", "clean_site's_Voronoi_volume_percent_over_the_crystal's": -5.5, "clean_site's_neighbours": {"In": 4}, "electron's_potential_energy_at_the_clean_site_over_the_far_atoms'_eV": 0.87, "nearest_atoms": "4 In at 2.62–2.74 Å", "ang_off_its_site": 0.01, "host_atoms_that_moved_over_0.3_bonds": 0, "Lowdin_charge_e": -0.17, "moment_added_to_the_cell_muB": 0.0, "charge_correction_eV": 0.06, "atoms": ["Se 0.00 0.00 0.00", "In -2.12 -1.54 0.00", "In 2.05 -1.64 0.00", "In 0.66 1.46 2.23", "In 0.66 1.46 -2.23", "P -3.80 0.30 0.00", "P 3.91 -0.01 0.00", "P -1.13 3.20 -2.08", "P -1.13 3.20 2.08", "P 1.95 -2.97 2.11", "P 1.95 -2.97 -2.11", "P -2.12 -2.88 -2.11", "P -2.12 -2.88 2.11", "P 0.01 -0.01 -4.19", "P 0.01 -0.01 4.20", "In 3.39 1.33 2.10", "In 3.39 1.33 -2.10", "In -3.34 1.72 -2.10", "In -3.34 1.72 2.11"]}, "in_the_perfect_crystal": {"nearest_atoms": "4 In at 2.73 Å", "ang_off_its_site": 0.0, "host_atoms_that_moved_over_0.3_bonds": 0, "Lowdin_charge_e": -0.18, "moment_added_to_the_cell_muB": 0.0, "charge_correction_eV": 0.06, "atoms": ["Se 0.00 0.00 0.00", "In -1.29 0.91 2.23", "In -1.29 0.91 -2.23", "In 2.58 0.91 0.00", "In 0.00 -2.73 0.00", "P 0.01 -0.01 -4.19", "P 0.01 -0.01 4.20", "P 1.22 -3.42 -2.11", "P -1.21 3.44 -2.09", "P 3.63 -0.01 -2.11", "P 3.63 -0.01 2.11", "P -3.64 -0.01 2.09", "P -2.44 -3.42 0.00", "P -3.64 -0.01 -2.09", "P 2.41 3.44 0.00", "P 1.22 -3.42 2.11", "P -1.21 3.44 2.09"]}}, "notes_on_the_results": {"doubts": ["So whatever happens over about 5 Å from a core may owe more to the cell than to a lone dislocation."]}, "run_times": ["r²SCAN relaxation of the host alone in the dipole's cell, with a search for lower electronic states, in our DFT code (560 atoms): 52 s on one H200.", "a search of a defect's sites and shapes, with the learned potential PET-MAD, 2 runs (560 to 576 atoms): 279 to 364 s each on 16 vCPUs (AMD EPYC).", "r²SCAN relaxation of the defect in the dipole's cell, with a search for lower electronic states, in our DFT code, 24 runs (560 atoms): 54 to 147 s each on one H100.", "relaxations with a learned potential, and not DFT, 8 runs (560 to 576 atoms): 3 to 7 s each on one shared H100.", "r²SCAN relaxation of the host after the guest has left, in the dipole's cell, with a search for lower electronic states, in our DFT code (560 atoms): 75 s on one H100.", "HSE06 single point of the defect in the dipole's cell, with a search for lower electronic states, in our DFT code, 3 runs (560 atoms): 128 to 133 s each on one H100.", "HSE06 single point of the host alone in the dipole's cell, with a search for lower electronic states, in our DFT code (560 atoms): 99 s on one H200.", "r²SCAN relaxation of carriers that the clean core traps, in the dipole's cell, with a search for lower electronic states, in our DFT code (560 atoms): 52 s on one H200.", "HSE06 single point of carriers that the clean core traps, in the dipole's cell, with a search for lower electronic states, in our DFT code (560 atoms): 107 s on one H100.", "r²SCAN relaxation of carriers that the clean core traps, in the dipole's cell, with a search for lower electronic states, in our DFT code (560 atoms): 63 s on one H100.", "dielectric-dependent r²SCAN hybrid single point of the defect in the dipole's cell, with a search for lower electronic states, in our DFT code (560 atoms): 166 s on one H100.", "dielectric-dependent r²SCAN hybrid single point of the host alone in the dipole's cell, with a search for lower electronic states, in our DFT code (560 atoms): 132 s on one H200.", "r²SCAN relaxation of the host alone in the perfect supercell, with a search for lower electronic states, in our DFT code (576 atoms): 46 s on one H100.", "r²SCAN relaxation of the defect in the perfect supercell, with a search for lower electronic states, in our DFT code, 4 runs (576 atoms): 55 to 66 s each on one H100.", "HSE06 single point of the defect in the perfect supercell, with a search for lower electronic states, in our DFT code (576 atoms): 143 s on one H100.", "HSE06 single point of the host alone in the perfect supercell, with a search for lower electronic states, in our DFT code (576 atoms): 111 s on one H200.", "dielectric-dependent r²SCAN hybrid single point of the defect in the perfect supercell, with a search for lower electronic states, in our DFT code (576 atoms): 184 s on one H100.", "dielectric-dependent r²SCAN hybrid single point of the host alone in the perfect supercell, with a search for lower electronic states, in our DFT code (576 atoms): 148 s on one H200."]}